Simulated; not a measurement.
{"formula": "Pd", "space_group": "I4/mmm", "property": "relaxed structure and formation energy", "method": {"name": "r²SCAN", "program": "dft", "known_error": "On elements in our tests, it missed measured volumes by 1.5% on average. Its competing phases and elements may have used any of our builds. Put on one zero, their energies agreed within 0.13 meV per atom in nine of ten, but about one magnetic run in fifty ended in another state."}, "notes": ["A learned potential took the relaxation's first steps, and DFT finished it. No distortion of lower symmetry was looked for, except any that an order of spins or orbitals brings, so the crystal may be unstable against one.", "The hull is built from a list of measured and predicted phases of these elements, in the same method. Most of those were relaxed by a learned potential and then loosely by DFT, which in a few left the potential's cell as it was.", "In our tests the cohesive energies of 22 transition metals missed by 0.4 eV per atom on average, and a compound carries its elements' errors in proportion.", "The states at the Fermi level are averaged over about 0.1 eV."], "caution": "Some of these results are doubtful; see the notes after them.", "values": {"formation_energy_eV_per_atom": 0.05, "energy_above_hull_meV_per_atom": 50, "cohesive_energy_eV_per_atom": 4.05, "band_gap_eV": 0.0, "states_at_fermi_level_per_eV_per_atom": 1.43, "unenhanced_sommerfeld_coefficient_mJ_per_K2_per_mol_of_atoms": 3.37, "density_g_per_cm3": 11.75, "volume_Å3_per_atom": 15.04, "magnetic_order": "none", "dimensions_of_bonding": 3, "is_polar": false, "nearest_neighbours_Å": {"Pd–Pd": 2.7}, "neighbours": {"Pd": "10 Pd (8 at 2.70 and 2 at 2.89 Å)"}}, "measured": ["Measured on Pd (Fm-3m): Sommerfeld coefficient 9.4 mJ/(K²·mol of atoms).", "Measured on Pd (Fm-3m): Sommerfeld coefficient 9.9 mJ/(K²·mol of atoms) (low-temperature heat capacity).", "Measured on Pd (phase not stated): Sommerfeld coefficient 9.45 mJ/(K²·mol of atoms) (zero field, at 0 K, low-temperature heat capacity).", "Measured on Pd (Fm-3m): band gap 0 eV (a metal, no gap).", "Measured on Pd (phase not stated): band gap 0 eV (a metal, no gap).", "Measured on Pd (Fm-3m): cohesive energy 90.4 kcal/mol.", "Measured on Pd (fcc, Fm-3m): cohesive energy 3.89 eV per atom.", "Measured on Pd (Fm-3m): cohesive energy 381 kJ/mol (sublimation enthalpy).", "Measured on Pd (Fm-3m): density 12 g/cm³ (at STP).", "Measured on Pd (cubic, Fm-3m): density 12 g/cm³ (293 K).", "Measured on Pd (Fm-3m): density 12.02 g/cm³ (at STP).", "Measured on Pd (Fm-3m): volume 14.71 Å³/atom (diffraction).", "Measured on Pd (Fm-3m): volume 14.75 Å³/atom (diffraction)."], "structure": {"cell": {"a": 3.226, "c": 2.891}, "sites": [["Pd", "2a", 0, 0, 0]], "relaxed_in": "r²SCAN", "before_relaxation": {"source": "a calculated one from the Alexandria database", "space_group": "I4/mmm", "cell": {"a": 3.256, "c": 2.926}, "sites": [["Pd", "2a", 0, 0, 0]]}}, "notes_on_the_results": {"notes": ["In a separate calculation of its elastic constants at 0 K, a strain lowered the structure's energy, so it came out mechanically unstable. These values are for it undistorted.", "The formation energy is relative to fcc Pd (ferromagnetic in r²SCAN, unlike the real metal; the moments lower that metal by about 10 meV per Pd atom).", "Another structure of this formula, a measured one (COD 9008478) in space group Fm-3m, lies 49 meV per atom below the crystal. That structure has a formation energy of 0.000 eV per atom and 15.0 Å³ per atom, and is listed with 1 atom in its primitive cell. On its own mesh of k-points, that structure's gap is zero in r²SCAN.", "No lower state came from starting with parallel or opposed spins."]}, "run_times": {"relaxation_and_ground_state": ["The learned potential PET-MAD, first guess at the structure, which DFT may not use (1 atom): 8 s on 4 vCPUs (AMD EPYC).", "r²SCAN single point, 6 runs: from 5 s (1 atom, 9×9×9 k-mesh, spin-polarised) to 15 s (2 atoms, 2,048 k-points, spin-polarised, light settings) on 4 vCPUs (AMD EPYC), summing to 49 s.", "r²SCAN relaxation, 2 runs (1 atom, 7 steps): 12 s (18×18×18 k-mesh) and 17 s (24×24×24 k-mesh) on 4 vCPUs (AMD EPYC).", "r²SCAN single point with band energies (1 atom, 2,916 k-points, bands at 1,063 k-points): 9 s on 4 vCPUs (AMD EPYC).", "Together these used 6.3 vCPU-minutes."]}}